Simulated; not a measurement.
{"title": "Diffusion of Au through TaSi₂, by Si vacancies", "series": ["Au in silicides, on a non-metal's site", "Guests in TaSi₂, on the Si site"], "method": "Plane-wave PAW DFT in our DFT code, in a neutral periodic cell of the ideal crystal, of fixed size, at 0 K, with no zero-point energy or spin–orbit coupling. The learned potential PET-OMat-S 1.0 proposed starting structures, and gives none of the values. r²SCAN relaxed them with quicker settings: a 2×2×2 k-mesh, a smearing of 0.2 eV, coarser grids, larger cores for a host's late metals, and plane waves that fade out around 390 eV. r²SCAN's energies are single points at those structures, on a 5×5×5 mesh (interpolated from a coarser one) with that cutoff at 450 eV and a search for lower electronic and magnetic states, and are extrapolated from a smearing of 0.1 eV to none. PBEsol, RPBE and optB86b-vdW gave single points on the coarse mesh, with spin only where r²SCAN has moments and with those structures stretched to each one's own lattice, and take r²SCAN's correction for the mesh. Tantalum has 13 valence electrons.", "search": "The potential found 27 forms and tried 78 paths between them. r²SCAN then made 18 relaxations, screened the saddles that could matter by single points, and made 10 climbing-image elastic bands, from bent starts. No saddle's vibrations were calculated. The search allows one vacancy, within 5.5 Å of the guest, and at most one host atom on a wrong site, so it leaves out clusters of vacancies. This is diffusion through the perfect lattice, while in a real film grain boundaries are often much faster.", "definitions": "The migration barrier is the highest saddle of the lowest path found on which the guest can travel without end, over the defect's lowest form. The pair has to travel as a whole, so the vacancy must also get round the guest, or leave it and come back. A binding energy is positive where the two attract. The activation energies are the highest saddle over the lone guest on its site, with and without the cost of making the vacancy, and hold at low temperature while few guests are paired. But where a vacancy costs less than the binding energy, most guests on these sites are paired in equilibrium, so the one with equilibrium vacancies counts from the pair, and equals the migration barrier. Clusters aren't allowed for. A guest that prefers another sort of site has to pay that difference too. A removed host atom goes to a reservoir at either of two limits. Each is where the host meets that pure element (body-centred cubic Ta; diamond-cubic Si) or, if that comes first, where the other element's vacancies cost nothing. Each method has its own limits, which are named as in r²SCAN. These are outer bounds, which ignore antisites, the host's other compounds and any that the guest would form. A relaxation volume is by how much the defect would swell the crystal at a fixed shape (which the bulk modulus also assumes), and directions are on the conventional cell's three axes.", "known_errors": "Against measurements, the main method's activation energies with equilibrium vacancies, taken at a pure element's chemical potential or midway between the two and not at these records' narrower limits, were 51% off on average (2.25 eV, and at worst 101% too high, for Mo in MoSi₂) for 10 cases in TiC, ZrC, NbC, NiAl, MoSi₂, TiSi₂, CoSi₂ and TiN, and 9 were too high. That misses our mark for the values. The other functionals erred alike. The cell's size and the search's limits explain a part. The rest, which wasn't tested, is probably that real samples are off stoichiometry, and diffuse by clusters of defects or along boundaries. So diffusion in a real film may be many decades faster. The barrier wasn't checked apart from the other terms. In tests, a final mesh 1.6 times as dense moved 9 barriers by 0.01 eV on average (0.4% of their size, and 0.03 eV at most), and 21 vacancies' formation energies by 0.03 eV on average (1.4% of their size, and 0.13 eV at most). Cells of twice the size moved 14 barriers by 0.09 eV on average (3.0% of their size, and 0.39 eV at most), and 12 vacancies' formation energies by 0.07 eV on average (2.3% of their size, and 0.29 eV at most). VASP in our DFT code's place moved 7 barriers by 0.01 eV on average (0.3% of their size, and 0.02 eV at most), and 4 vacancies' formation energies by 0.01 eV on average (0.3% of their size, and 0.02 eV at most). The search can miss a lower path or form. Of 53 routes that a test searched again, twice as hard and with other potentials, 4 ended with a saddle or a resting form over 0.1 eV lower, and 2 with one that much higher, by up to 23% of the barrier. Binding energies are less sure in proportion. The denser mesh moved 7 of them by 0.03 eV on average (9% of their size, and 0.06 eV at most), and the larger cells moved 10 by 0.04 eV (10%, and 0.14 eV at most).", "host": {"name": "TaSi₂", "structure": "CrSi₂ type", "space_group": "P6_222 (180)", "r²SCAN lattice constants, Å": [4.777, 4.777, 6.556], "r²SCAN bulk modulus, GPa": 196, "supercell": "162 sites, at least 13.11 Å from their images", "formation energy, eV per atom": {"r²SCAN": -0.46, "PBEsol": -0.58, "RPBE": -0.44, "optB86b-vdW": -0.45}, "r²SCAN mean Bader charges, e": {"Ta": 0.94, "Si": -0.47}, "r²SCAN chemical potentials, in eV from the pure elements'": {"Ta-rich": {"Ta": 0.0, "Si": -0.69}, "Si-rich": {"Ta": -1.38, "Si": 0.0}}}, "values": {"migration barrier, eV": {"r²SCAN": 0.95, "PBEsol": 0.89, "RPBE": 0.83, "optB86b-vdW": 0.86}, "vacancy's formation energy, eV": {"against pure Si": {"r²SCAN": 1.99, "PBEsol": 2.32, "RPBE": 1.81, "optB86b-vdW": 1.97}, "Ta-rich": {"r²SCAN": 1.3, "PBEsol": 1.44, "RPBE": 1.15, "optB86b-vdW": 1.29}, "Si-rich": {"r²SCAN": 1.99, "PBEsol": 2.32, "RPBE": 1.81, "optB86b-vdW": 1.97}}, "activation energy with equilibrium vacancies, eV": {"Ta-rich": {"r²SCAN": 2.15, "PBEsol": 2.3, "RPBE": 1.92, "optB86b-vdW": 2.1}, "Si-rich": {"r²SCAN": 2.84, "PBEsol": 3.17, "RPBE": 2.58, "optB86b-vdW": 2.78}}, "binding energy of the lowest pair, eV": {"r²SCAN": 0.11, "PBEsol": 0.03, "RPBE": 0.06, "optB86b-vdW": 0.04}, "activation energy at a fixed concentration of vacancies, eV": {"r²SCAN": 0.85, "PBEsol": 0.86, "RPBE": 0.77, "optB86b-vdW": 0.81}, "r²SCAN binding energy of a pair 5.41 Å apart, partly with the quicker settings, eV": -0.04, "the path's highest hop that moves the guest": {"in which": "the guest moves 1.29 Å", "its top over the lowest pair, eV": {"r²SCAN": 0.82, "PBEsol": 0.83, "RPBE": 0.75, "optB86b-vdW": 0.74}}, "directions": "That barrier is for travel within the (0 0 1) plane or any equivalent. A vacancy that goes further than 5.5 Å from the guest wasn't tried, and might open more directions at that barrier.", "migration barrier in all three dimensions (an upper bound), eV": {"r²SCAN": 0.97, "PBEsol": 0.92, "RPBE": 0.89, "optB86b-vdW": 0.88}, "agreement": "r²SCAN, PBEsol, RPBE and optB86b-vdW put the migration barrier from 0.83 to 0.95 eV, a spread of 13% of r²SCAN's value."}, "rates": {"about": "Each is log₁₀ of a rate in s⁻¹, as ν exp(−E/kT) with that functional's energy. ν is 4.6 THz, the frequency in a sine-shaped well of the limiting hop's r²SCAN height, length and mass. That leaves out the entropy and the number of equivalent hops, which can add two or more decades, and an error of 0.1 eV is 0.75 decades at 400 °C.", "one pair's passages over the highest saddle": {"100 °C": {"r²SCAN": -0.2, "PBEsol": 0.6, "RPBE": 1.4, "optB86b-vdW": 1.1}, "400 °C": {"r²SCAN": 5.5, "PBEsol": 6.0, "RPBE": 6.4, "optB86b-vdW": 6.2}, "800 °C": {"r²SCAN": 8.2, "PBEsol": 8.5, "RPBE": 8.8, "optB86b-vdW": 8.6}}}, "the lowest form, in r²SCAN": {"form": "The guest is on a site of Si, 0.13 Å from its centre. Empty site: Si (2.4 Å from the guest).", "guest's nearest atoms' distances, Å": {"Si": [2.62, 2.68, 2.68, 2.81, 3.05, 3.08, 3.23, 3.36], "Ta": [2.68, 2.77, 2.8, 2.83, 2.89]}, "guest's Bader charge, e": -0.98, "guest's Bader volume, Å³": 19.7, "guest's moment, μB": 0.0, "relaxation volume, Å³": 5.5, "atoms around the guest (x y z from it, Å)": "Si -2.27 -1.32 -0.08; Si -0.02 -1.37 -2.30; Ta 1.33 -0.78 2.19; Si 0.07 2.68 -0.10; Ta 0.03 1.39 -2.39; Ta -2.44 1.37 -0.17; Si 2.47 -1.33 -0.11; Ta 0.04 -2.83 -0.11; Ta 2.52 1.40 -0.10; Si -1.14 -1.93 2.07; Si 1.13 2.00 2.05; Si -2.27 -0.07 -2.30; Si 2.47 -0.03 -2.29"}, "the highest saddle, in r²SCAN": {"on a hop in which": "an atom of Si moves 2.43 Å", "that atom's nearest atoms' distances, Å": {"Ta": [2.43, 2.46], "Si": [2.52, 2.53, 2.53, 2.54]}, "guest's nearest atoms' distances, Å": {"Si": [2.57, 2.59, 2.7, 2.72, 2.81, 3.17, 3.21, 3.25, 3.26], "Ta": [2.7, 2.71, 2.77, 2.81, 2.85]}, "guest's Bader charge, e": -1.1, "guest's Bader volume, Å³": 18.4, "guest's moment, μB": 0.0, "relaxation volume, Å³": 7.4, "atoms around the guest (x y z from it, Å)": "Si -0.07 -1.34 -2.19; Si -1.20 0.64 2.20; Si -2.35 -1.34 0.00; Ta 1.23 -0.72 2.30; Ta -0.02 1.45 -2.29; Si 2.39 -1.30 0.01; Ta -2.42 1.35 0.00; Si -0.03 2.81 -0.01; Ta -0.02 -2.81 0.00; Ta 2.46 1.45 0.00; Si -1.20 -1.98 2.17; Si -2.34 -0.02 -2.19; Si 2.41 0.00 -2.18; Si 1.17 2.13 2.16"}, "path": {"about": "Energies here are r²SCAN's with the quicker settings, over form A, which is the lowest with the final ones. These hops can be repeated without end, and each round advances the guest by 2.39 Å along [0 1 0] on average.", "forms": {"A": {"energy, eV": 0.0, "form": "The guest is on a site of Si, 0.13 Å from its centre. Empty site: Si (2.4 Å from the guest)."}, "B": {"energy, eV": 0.01, "form": "The guest is on a site of Si, 0.08 Å from its centre. Empty site: Si (2.5 Å from the guest)."}, "C": {"energy, eV": 0.2, "form": "The guest is on a site of Si, 0.05 Å from its centre. Empty site: Si (4.8 Å from the guest)."}, "D": {"energy, eV": 0.18, "form": "The guest is on a site of Si, 0.05 Å from its centre. Empty site: Si (5.5 Å from the guest)."}, "E": {"energy, eV": 0.22, "form": "The guest is on a site of Si, 0.07 Å from its centre. Empty site: Si (4.8 Å from the guest)."}, "F": {"energy, eV": 0.34, "form": "The guest is on a site of Si, 0.19 Å from its centre. Empty site: Si (2.6 Å from the guest)."}, "G": {"energy, eV": 0.77, "form": "The guest lies off the sites, 1.45 Å from the nearest. Empty sites: Si (1.4 Å from the guest), Si (1.5 Å from the guest)."}}, "hops": [{"from": "B", "to": "C", "in which": "an atom of Si moves 2.53 Å", "top, eV": 0.53}, {"from": "C", "to": "D", "in which": "an atom of Si moves 2.58 Å", "top, eV": 0.74}, {"from": "D", "to": "E", "in which": "an atom of Si moves 2.43 Å", "top, eV": 0.89}, {"from": "E", "to": "F", "in which": "an atom of Si moves 2.57 Å", "top, eV": 0.8}, {"from": "F", "to": "G", "in which": "the guest moves 1.29 Å", "top, eV": 0.77}, {"from": "G", "to": "F", "in which": "the guest moves 1.29 Å", "top, eV": 0.77}, {"from": "F", "to": "E", "in which": "an atom of Si moves 2.57 Å", "top, eV": 0.8}, {"from": "E", "to": "D", "in which": "an atom of Si moves 2.43 Å", "top, eV": 0.89}, {"from": "D", "to": "C", "in which": "an atom of Si moves 2.58 Å", "top, eV": 0.74}, {"from": "C", "to": "B", "in which": "an atom of Si moves 2.53 Å", "top, eV": 0.53}]}, "run_times": ["r²SCAN relaxation of the perfect supercell, in our DFT code (162 atoms): 145 s on 16 vCPUs (AMD EPYC).", "r²SCAN single points at the full cutoff, on the fine mesh with a search for lower electronic states, and on the coarse mesh, in our DFT code, 10 runs (161 to 162 atoms): 380 to 809 s each on 32 vCPUs (AMD EPYC, Intel Xeon).", "single points in PBEsol, RPBE, optB86b-vdW, in our DFT code, 4 runs (161 to 162 atoms): 148 to 2,338 s each on 8 vCPUs (AMD EPYC, Intel Xeon).", "relaxations of a reference crystal or molecule in each functional, in our DFT code, 8 runs (1 to 9 atoms): 5 to 46 s each on 8 vCPUs (AMD EPYC, Intel Xeon).", "a search for forms and paths with the learned potential PET-OMat-S 1.0, which only proposes structures (161 atoms): 798 s on 8 vCPUs (AMD EPYC).", "a stretch of the search for the lowest path, which is many r²SCAN relaxations and elastic bands, in our DFT code, 3 runs (161 atoms): 1,267 to 3,097 s each on 16 vCPUs (AMD EPYC).", "a search for single sites' forms with the learned potential PET-OMat-S 1.0, which only proposes structures, 2 runs (161 to 162 atoms): 100 to 224 s each on 4 vCPUs (AMD EPYC, Intel Xeon).", "r²SCAN relaxations of one site, in our DFT code, 2 runs (161 to 162 atoms): 122 to 358 s each on 8 vCPUs (AMD EPYC)."]}